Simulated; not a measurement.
{"formula": "Y8Si3SeS4", "space_group": "R-3m", "property": "plasma frequency and Fermi velocity", "method": {"name": "r²SCAN", "program": "The DFT code and BoltzTraP2 26.3.1", "known_error": "In our tests on 28 metals, its plasma frequencies missed the measured ones by 13% in the median and were mostly too high, most of all in the magnets Fe and FeSn, at 1.7 and 2.6 times the measured."}, "notes": ["BoltzTraP2 interpolated the bands from 417 irreducible k-points. The sums over the Fermi surface are at 300 K, without spin–orbit coupling. The plasma frequency is Drude's, unscreened. All electrons are taken to have one mean free path λ, which isn't calculated. Correlations that make electrons heavier are left out."], "structure": {"cell": {"a": 8.076, "c": 19.724}, "sites": [["Y", "6c", 0, 0, 0.2488], ["Y", "18h", 0.1626, 0.8374, 0.0842], ["Si", "9d", 0.5, 0, 0.5], ["Se", "3b", 0, 0, 0.5], ["S", "3a", 0, 0, 0], ["S", "9e", 0.5, 0, 0]], "relaxed_in": "r²SCAN", "starting_structure": "a calculated one from the Alexandria database"}, "values": {"plasma_frequency_eV": 3.66, "rms_fermi_velocity_1e5_m_per_s": 7.31, "resistivity_times_mean_free_path_1e-16_ohm_m2": 27.0, "lowest_plasma_frequency_eV": 3.63, "highest_plasma_frequency_eV": 3.67, "resistivity_times_mean_free_path_along_best_axis_1e-16_ohm_m2": 26.6, "resistivity_times_mean_free_path_along_worst_axis_1e-16_ohm_m2": 27.7}, "ground_state": {"method": "r²SCAN", "program": "dft", "energy_above_hull_meV_per_atom": 23, "magnetic_order": "none"}, "notes_on_the_results": {"notes": ["The plasma frequency is 3.67 eV in the ab plane and 3.63 along c, with a root mean square of 3.66. On their own k-mesh, these sums have 0.22 states per eV and atom at the Fermi level.", "The resistivity times λ is 26.6 × 10⁻¹⁶ Ω m² in the ab plane and 27.7 along c, with a harmonic mean of 27.0."]}, "run_times": {"this_property": ["r²SCAN single point with band energies, 7 runs (16 atoms, 5×5×5 k-mesh): from 10 s (bands at 32 k-points) to 27 s (bands at 320 k-points) on 16 vCPUs (AMD EPYC), summing to 2.3 min.", "BoltzTraP2, band interpolation and Boltzmann transport, 4 runs (16 atoms): from 4 s (4 bands, 189 irreducible k-points) to 6 s (4 bands, 417 irreducible k-points) on 4 vCPUs (AMD EPYC), summing to 21 s.", "Together these used 38 vCPU-minutes."]}}